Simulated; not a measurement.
{"formula": "Bi2MgO6", "space_group": "P4_2/mnm", "property": "point defect", "of": {"defect": "Li on Mg's site"}, "method": {"name": "DD-RSH-CAM supercell at one k-point, with the atoms held where r²SCAN left them after a search in PBEsol, and corrected for its size", "program": "VASP 6.6.1, with our DFT code for the band gap and the permittivities, and pydefect 0.10.1 for the correction", "known_error": "Four deep acceptors' levels were 0.4 to 1.2 eV deeper than measured."}, "notes": ["Those differ slightly, which adds to the error of any difference between the runs, and can by itself fail a check.", "Charges from +1 to −1 were calculated, in a supercell of 72 atoms whose images lie 9.7 Å apart. There, at one mean-value k-point, away from Γ, VASP relaxed eight defect structures with PBEsol, and then, with r²SCAN, the best at each charge that the defect held. A relaxation stops, often at its first step in the second functional, once it is predicted to gain under 4 meV more in the first or 8 meV in the second, and that gain is counted. One that runs out of steps may have up to 50 meV left. The size correction (after Kumagai and Oba) uses a static permittivity of 12.0 to 16.0 by axis, from our DFT code's perturbation theory with r²SCAN. That functional gives this crystal a direct gap of only 0.10 eV, so the permittivity is a rough one, from a coarse k-mesh that avoids the points of high symmetry.", "VASP then ran DD-RSH-CAM on two of the defect's structures and on the perfect cell, with the atoms held. Those are the states that were stable in r²SCAN or might become so, and the hybrid hasn't tested any other charge. The valence-band top is the perfect cell's highest level, moved by r²SCAN's step from its k-point to the true top, and the gap of 1.8 eV is DD-RSH-CAM's by our DFT code. These values leave out spin–orbit coupling, which widens the ground state's gap by 0.04 eV. DD-RSH-CAM's share of exact exchange falls from 100% at short range to 17% at long range, which is the inverse of the crystal's electronic permittivity, and is half way between at 0.4 Å.", "This Li has no valence electron left to give once the defect's charge is −1, so at +1 the further holes are on the host's atoms, some of which may have formed a new bond. Only the nearest neighbours are listed, so longer bonds may be left out.", "In our tests on nine oxides of Zn, Cd or main-group metals, DD-RSH-CAM's gap was always wider than the measured one, by 0.7 eV on average. So this gap may be too wide, and levels may lie nearer one edge or both than is given.", "The remaining notes are on the crystal's structure and ground state.", "The ground state's two gaps alone don't show whether spin–orbit coupling has inverted the bands."], "caution": "Some of these results are doubtful; see the notes after them.", "structure": {"cell": {"a": 4.843, "c": 9.762}, "sites": [["Bi", "4e", 0, 0, 0.333], ["Mg", "2a", 0, 0, 0], ["O", "4f", 0.3035, 0.3035, 0], ["O", "8j", 0.3075, 0.3075, 0.3344]], "relaxed_in": "r²SCAN", "starting_structure": "a calculated one from the Materials Project"}, "values": {"host_band_gap_eV": 1.84, "stable_charges": null, "transition_levels": [{"charges": "+1/-1", "above_valence_band_eV": null, "below_conduction_band_eV": null}]}, "ground_state": {"method": "r²SCAN", "program": "our DFT code", "energy_above_hull_meV_per_atom": 14, "magnetic_order": "none"}, "notes_on_the_results": {"notes": ["As the Fermi level rises through the gap, the defect's charge seems to go from +1 to −1. (+1/−1) isn't settled: at a charge of 0, not every starting structure settled in the search for a distortion that traps its electron. Whatever that state's energy, the charges +1 and −1 cross 1.62 eV above the valence-band top and 0.22 eV below the conduction-band bottom, so the donor level is at least that deep. The charge of −1 may not be stable at all, since the state at a charge of 0 may lie lower.", "Counting from the valence-band top, the study from r²SCAN's energies, in HSE06's gap of 1.0 eV, has (+1/−1) unsettled at 0.78 eV.", "At a charge of −1, it has 6 O at 2.05 to 2.10 Å, where Mg had 6 O at 2.08 Å. At a charge of +1, it has 6 O at 1.91 to 2.18 Å, where Mg had 6 O at 2.08 Å, and lies 0.3 Å off the site, and one O atom has moved 1.0 Å off its site.", "At a charge of +1, DD-RSH-CAM leaves a force of 1.6 eV/Å, net of any in the perfect cell, on an atom, so that state might gain up to some tenths of an eV by relaxing.", "Not every starting structure settled in the search for a distortion that traps an electron at a charge of +1, so a lower state at a charge of 0 may have been missed.", "In r²SCAN the crystal's bands meet or nearly do, so its step to the valence-band top is rough.", "The remaining notes are on the crystal's structure and ground state.", "In r²SCAN, a gap as narrow as this crystal's is often half the real one, or less."]}, "run_times": {"this_property": ["Our DFT code, r²SCAN DFPT permittivity and Born charges with their ground state (18 atoms, 192 k-points, further k-points of its own for the field's response): 2.1 min on 16 vCPUs (AMD EPYC).", "Our DFT code, RPA@r²SCAN dielectric matrix at one q-point with its ground state (18 atoms, 4 k-points, 955 empty bands, 150 eV screening cutoff): 23 s on 16 vCPUs (AMD EPYC).", "Our DFT code, DD-RSH-CAM single point (18 atoms, 64 k-points): 50 s on 16 vCPUs (AMD EPYC).", "Our DFT code, HSE06 single point (18 atoms, 64 k-points): 32 s on 16 vCPUs (AMD EPYC).", "Our DFT code, r²SCAN single point with band energies (18 atoms, 72 k-points, bands at 4 k-points): 19 s on 4 vCPUs (Intel Xeon).", "Our DFT code, r²SCAN DFPT permittivity and Born charges with their ground state (18 atoms, 75 k-points): 2.5 min on 16 vCPUs (AMD EPYC).", "Our DFT code, r²SCAN DFPT Γ-point phonons with their ground state (18 atoms, 75 k-points): 15 min on 16 vCPUs (AMD EPYC).", "pydefect, finite-size charge corrections, 9 runs: 2 to 3 s each on 4 vCPUs, summing to 26 s.", "Its runs, timed or not, include those on the perfect crystal, and the semilocal search for the defect's structures."]}}